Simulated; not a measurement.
{"material": "amorphous As₂₆Te₇₄", "family": "selector and phase-change alloys", "design": {"base": "Te", "second": "As", "second_percent": 26, "third": null, "third_percent": 0, "fourth": null, "fourth_percent": 0}, "nominal_atomic_percent": {"As": 26.0, "Te": 74.0}, "method": "One cell of this glass. A learned potential (a NEP) made a melt of about 100 atoms at 1400 K. The DFT code then cooled it on r²SCAN+rVV10's own forces, from 1200 to 300 K at 14 K/ps under 0.3 GPa, at Γ, with large-core PAW datasets, a cutoff of 300 eV, a smearing of 0.15 eV, steps of 12 fs and a loose convergence of the electrons. It then relaxed the atoms and the volume at 0 K, with its usual datasets. One cell's values scatter about the glass's. The load was chosen to bring six trial glasses near their measured densities when a learned potential cooled them. So fast a quench leaves more disorder than a real glass has, and the composition may really crystallise or unmix. The DFT code calculated the cells in r²SCAN+rVV10 at Γ, without spin. A cell counts as relaxed if no force is over 0.15 eV/Å. A learned potential proposes how the ions follow a strain or a field, and directions in which it slides are pinned. That can leave one cell's modulus a fifth too high. The moduli are Voigt's averages, an upper bound. Neighbours are counted within 0.4 Å of the sum of their covalent radii but not across four-membered rings, and their means are over the atoms. The mean bond length averages each kind of bond's median. The formation energy is from the elements' crystals, in the same build and at the same cutoff but on their own k-meshes, with no correction. The electrons' responses are plain r²SCAN's. ε∞ and the Born charges are by perturbation theory, on a shifted 2×2×2 mesh. The spectrum is the DFT code's, of independent electrons on a 2×2×2 mesh, with the empty bands raised by HSE06's shift. Tauc's line is fitted where α is 100,000 to 400,000 per cm. The index is at 1550 nm, from that spectrum alone. The index leaves out the defects' absorption, below the Tauc gap or under 0.25 eV in r²SCAN. From that cut up to the foot of the range of Tauc's fit, or to 0.2 eV above the cut if that is higher, ε₂ is capped by a curve of Tauc's form, (1 − cut/E)², which is scaled to meet the spectrum there, so that ε₂ falls to zero with no step. That shape is a choice. The cut, and the share of ε₂ that the cap keeps, are the whole glass's. A nearly gapless cell's index can be a fifth from the others'. In plain r²SCAN this cell's gap is 0.76 eV at Γ, but 0.61 eV on the spectrum's mesh, so a gap at Γ overstates its band gap.", "check_against_measurements": "None of these values has been checked against measurements.", "atoms_in_the_cell": {"As": 26, "Te": 74}, "density_g_per_cm3": 5.442, "youngs_modulus_gpa": null, "mean_coordination": 2.4, "mean_bond_length_angstrom": 2.709, "formation_energy_ev_per_atom": 0.106, "static_dielectric_constant": 24.763, "refractive_index": 4.106, "tauc_gap_ev": 0.832, "bulk_modulus_gpa": null, "shear_modulus_gpa": null, "electronic_dielectric_constant": 15.127, "hse06_gap_between_levels_at_gamma_ev": 1.082, "failures": [], "structure_relaxed_by_dft": {"cubic_cell_side_angstrom": 15.147, "positions_angstrom": {"As": [[14.272, 5.434, 2.803], [4.381, 8.382, 12.688], [14.529, 9.668, 4.227], [6.67, 0.855, 3.679], [5.995, 1.152, 1.304], [9.873, 8.389, 9.747], [2.919, 5.767, 7.878], [6.365, 12.656, 2.699], [0.86, 4.013, 1.748], [5.764, 4.716, 4.196], [12.607, 2.104, 1.87], [9.875, 7.244, 11.938], [1.969, 11.771, 8.237], [0.976, 13.365, 9.884], [13.115, 5.372, 12.096], [12.399, 1.348, 4.216], [2.588, 1.392, 11.326], [10.843, 5.152, 11.047], [11.46, 0.073, 11.727], [13.125, 7.547, 15.097], [15.085, 1.744, 1.852], [0.285, 14.956, 8.049], [12.793, 5.127, 14.564], [8.293, 14.228, 3.034], [9.896, 11.703, 1.38], [7.454, 14.486, 6.848]], "Te": [[1.887, 9.94, 4.868], [8.228, 9.986, 0.267], [3.46, 1.691, 6.112], [1.768, 8.831, 10.219], [13.764, 14.199, 12.581], [9.621, 13.779, 12.977], [15.089, 1.356, 10.892], [12.583, 13.239, 2.941], [5.846, 2.921, 7.157], [9.412, 13.683, 5.33], [11.734, 2.154, 13.345], [0.103, 4.155, 14.389], [9.63, 7.085, 4.604], [12.419, 7.931, 9.277], [7.989, 6.717, 6.945], [15.029, 1.33, 4.473], [3.583, 8.318, 8.171], [1.228, 13.217, 6.176], [12.013, 10.227, 2.061], [9.088, 3.652, 4.332], [11.137, 11.82, 14.227], [4.666, 14.289, 4.151], [7.613, 11.002, 11.855], [4.783, 4.471, 9.247], [3.186, 5.139, 11.98], [11.272, 10.167, 6.839], [0.474, 13.385, 2.429], [7.174, 10.281, 7.626], [5.498, 13.438, 10.686], [8.82, 4.171, 1.583], [8.536, 1.623, 0.629], [3.125, 2.466, 14.827], [2.392, 7.037, 13.834], [10.066, 10.877, 10.558], [13.558, 3.628, 7.493], [13.901, 12.01, 10.537], [8.585, 4.257, 7.948], [5.389, 6.994, 5.526], [6.409, 7.256, 13.907], [9.345, 9.875, 4.822], [3.482, 3.528, 3.921], [11.797, 3.862, 4.876], [0.958, 3.146, 8.718], [12.092, 1.83, 8.936], [6.176, 13.792, 0.365], [15.058, 10.099, 8.372], [0.021, 7.602, 1.64], [13.545, 7.66, 5.681], [1.344, 11.059, 1.232], [13.59, 11.607, 6.012], [7.478, 6.191, 11.585], [12.864, 14.622, 7.626], [3.208, 7.589, 3.363], [9.448, 3.729, 12.786], [6.312, 0.474, 12.064], [4.771, 5.657, 1.875], [8.853, 13.992, 9.011], [2.877, 15.126, 2.197], [4.686, 10.024, 2.943], [8.548, 1.214, 10.352], [0.968, 5.904, 9.641], [13.271, 8.011, 11.938], [2.827, 15.116, 13.535], [2.681, 12.012, 12.415], [0.41, 11.073, 13.804], [0.376, 5.822, 5.091], [7.139, 8.764, 2.506], [4.586, 10.7, 13.935], [5.947, 9.594, 10.001], [5.749, 12.447, 6.745], [11.022, 7.626, 1.48], [11.94, 14.945, 0.823], [5.118, 3.804, 13.543], [3.499, 15.02, 9.322]]}}, "notes_on_the_results": {"why_null": "Values of youngs_modulus_gpa, bulk_modulus_gpa and shear_modulus_gpa that aren't known to be sound are left out."}, "run_times": ["melt and quench on a learned NEP in LAMMPS, and an anneal on PET-MAD-S 1.6, of which only 4 hot melts are used here, 6 runs (100 atoms): 922 to 1,618 s each on 4 vCPUs (AMD EPYC).", "r²SCAN+rVV10 dynamics in the DFT code, for one of a quench's four stages, 16 runs (100 atoms): 152 to 244 s each on one H100.", "r²SCAN+rVV10 relaxation, 4 runs (100 atoms): 157 to 315 s each on 8 vCPUs (AMD EPYC).", "r²SCAN optical spectrum and HSE06 levels in the DFT code, 4 runs (100 atoms): 246 to 552 s each on 16 vCPUs (Intel Xeon).", "r²SCAN+rVV10 elastic constants in the DFT code, with the ions' moves proposed by the learned potential PET-MAD-S 1.6, 4 runs (100 atoms): 192 to 372 s each on 16 vCPUs (AMD EPYC).", "r²SCAN response to a field in the DFT code, 3 runs (100 atoms): 23 to 39 s each on one H100.", "r²SCAN+rVV10 force constants in the DFT code, along moves proposed by the learned potential PET-MAD-S 1.6, 3 runs (100 atoms): 229 to 250 s each on 16 vCPUs (AMD EPYC, Intel Xeon)."]}